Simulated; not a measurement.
{"formula": "ZnGeSb2", "space_group": "I-42d", "property": "refractive index and optical absorption", "method": {"name": "r²SCAN+rVV10 by independent particles, moved to HSE06's gap, without excitons, local fields, phonons or spin–orbit coupling", "program": "dft", "known_error": "In our tests on 54 crystals with direct gaps over 1.2 eV, it missed the refractive index measured below the gap by 3% on average, while Abbe numbers were about a quarter too high, and absorption near the edge was often only half the measured."}, "notes": ["The remaining notes are on the crystal's structure and ground state.", "With spin–orbit coupling a gap in r²SCAN+rVV10 is usually too narrow, so it needn't be nearer the real one than the gap without."], "caution": "Some of these results are doubtful; see the notes after them.", "values": {"refractive_index_at_long_wavelengths": 4.01, "electronic_permittivity": 16.1, "refractive_index_at_589_nm": 4.0, "refractive_index_at_589_nm_by_polarisation": {"across c": 4.19, "along c": 3.58}, "birefringence_at_long_wavelengths": 0.046, "birefringence_at_589_nm": 0.607, "abbe_number": null, "onset_of_direct_absorption_at_1_per_μm_eV": 0.72, "onset_above_band_gap_eV": 0.12, "onset_of_direct_absorption_at_10_per_μm_eV": 1.58, "direct_absorption_at_589_nm_per_μm": 48, "efficiency_of_an_ideal_solar_cell_0.5_μm_thick_by_direct_absorption_percent": 17.4}, "structure": {"cell": {"a": 6.092, "c": 12.095}, "sites": [["Zn", "4a", 0, 0, 0], ["Ge", "4b", 0, 0, 0.5], ["Sb", "8d", 0.2453, 0.25, 0.125]], "relaxed_in": "r²SCAN+rVV10", "starting_structure": "a calculated one, made by putting other elements into a structure from the Materials Project or the Crystallography Open Database and relaxing it with the learned potential PET-OMat"}, "ground_state": {"method": "r²SCAN+rVV10", "program": "dft", "energy_above_hull_meV_per_atom": 15, "magnetic_order": "none"}, "notes_on_the_results": {"notes": ["Every transition is moved up by 0.37 eV, which makes the least direct gap 0.60 eV, as in HSE06. That is also its band gap.", "The transition across r²SCAN+rVV10's least direct gap, at Γ, is allowed: its Kane energy 2|p|²/m is 5.3 eV, as a mean over polarisations (0.00 across c and 16 along c). Another strong transition lies only 0.06 eV higher, and isn't counted.", "The polarisations' onsets lie close together: their spread, from where one reaches 1 per μm to where all do, is 0.07 eV.", "Up to 8 eV, the mean ε₂, smoothed, has peaks of 18 at 2.0 eV and 19 at 4.3 eV.", "Light of 589 nm lies above the direct gap, so the index there is the real part of a complex one, which we haven't tested and which can change fast with the wavelength. The mean index doesn't rise from 656 nm to 486, where it is 4.70 and 3.61, so it has no Abbe number.", "Sunlight (AM1.5G) offers 62.2 mA/cm² above the band gap of 0.60 eV, of which a film 500 nm thick on a mirror, with no reflection at its front, absorbs 57.4. With only the radiative loss of a perfect absorber with that gap, a film's efficiency would be 17.4%. That is as uncertain as the absorption near the edge.", "The shift exceeds the gap that it corrects, so the strength of the absorption near the edge is uncertain.", "Spin–orbit coupling, which is left out, narrows the least direct gap by 0.22 eV, and may move the onsets by as much. A solar cell's efficiency could be far from this one.", "The onsets share the error of HSE06's gap. In our tests on 27 semiconductors to which it gave under 1 eV, HSE06 missed the measured gap by 0.2 eV on average.", "The remaining notes are on the crystal's structure and ground state.", "In r²SCAN+rVV10, a gap as narrow as this crystal's is often half the real one, or less."]}, "run_times": {"this_property": ["HSE06 single point with band energies, 2 runs (8 atoms, 75 k-points): 53 s (bands at 3 k-points) and 56 s (bands at 4 k-points) on 16 vCPUs (AMD EPYC).", "r²SCAN+rVV10 single point with independent-particle optics, 2 runs (8 atoms, 147 k-points): 32 s (1 k-point for the optics, 11 empty bands) and 4.2 min (41 empty bands) on 4 vCPUs (AMD EPYC).", "Together these used 48 vCPU-minutes."]}}